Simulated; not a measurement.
{"formula": "MgZrAgZn", "space_group": "F-43m", "property": "relaxed structure and formation energy", "method": {"name": "r²SCAN", "program": "dft", "known_error": "On alloys and other crystals with few anions or none in our tests, it missed measured formation enthalpies by 0.05 eV per atom and volumes by 1.5% on average. Its competing phases and elements may have used any of our builds. Put on one zero, their energies agreed within 0.13 meV per atom in nine of ten, but about one magnetic run in fifty ended in another state."}, "notes": ["A learned potential took the relaxation's first steps, and DFT finished it. No distortion of lower symmetry was looked for, except any that an order of spins or orbitals brings, so the crystal may be unstable against one.", "The hull is built from a list of measured and predicted phases of these elements, in the same method. Most of those were relaxed by a learned potential and then loosely by DFT, which in a few left the potential's cell as it was.", "In our tests the cohesive energies of 22 transition metals missed by 0.4 eV per atom on average, and a compound carries its elements' errors in proportion.", "The states at the Fermi level are averaged over about 0.1 eV.", "The formation energy is relative to hcp Mg, ω-Zr (lower in r²SCAN than its usual form), fcc Ag and hcp Zn.", "Our list of phases has no other structure of this formula, so none was compared."], "structure": {"cell": {"a": 6.633}, "sites": [["Mg", "4a", 0, 0, 0], ["Zr", "4b", 0.5, 0.5, 0.5], ["Ag", "4c", 0.25, 0.25, 0.25], ["Zn", "4d", 0.75, 0.75, 0.75]], "relaxed_in": "r²SCAN", "before_relaxation": {"source": "a calculated one from the Alexandria database", "space_group": "F-43m", "cell": {"a": 6.681}, "sites": [["Mg", "4a", 0, 0, 0], ["Zr", "4b", 0.5, 0.5, 0.5], ["Ag", "4c", 0.25, 0.25, 0.25], ["Zn", "4d", 0.75, 0.75, 0.75]]}}, "values": {"formation_energy_eV_per_atom": -0.19, "energy_above_hull_meV_per_atom": 77, "cohesive_energy_eV_per_atom": 3.13, "band_gap_eV": 0.0, "states_at_fermi_level_per_eV_per_atom": 0.41, "unenhanced_sommerfeld_coefficient_mJ_per_K2_per_mol_of_atoms": 0.96, "density_g_per_cm3": 6.57, "volume_Å3_per_atom": 18.24, "magnetic_order": "none", "dimensions_of_bonding": 3, "is_polar": false, "nearest_neighbours_Å": {"Mg–Ag": 2.87, "Mg–Zn": 2.87, "Zr–Ag": 2.87}, "neighbours": {"Mg": "4 Ag at 2.87 Å, 4 Zn at 2.87 Å and 6 Zr at 3.32 Å", "Zr": "4 Ag at 2.87 Å, 4 Zn at 2.87 Å and 6 Mg at 3.32 Å", "Ag": "4 Mg at 2.87 Å, 4 Zr at 2.87 Å and 6 Zn at 3.32 Å", "Zn": "4 Mg at 2.87 Å, 4 Zr at 2.87 Å and 6 Ag at 3.32 Å"}, "lowest_mixture_of_other_formulas": [{"formula": "MgAg", "space_group": "Pm-3m", "share_of_atoms": 0.5, "formation_energy_eV_per_atom": -0.211, "structure_is_from": "the Materials Project"}, {"formula": "ZrZn", "space_group": "Pm-3m", "share_of_atoms": 0.5, "formation_energy_eV_per_atom": -0.322, "structure_is_from": "the Materials Project"}], "energy_above_that_mixture_meV_per_atom": 77}, "notes_on_the_results": {"notes": ["No lower state came from starting with parallel or opposed spins."]}, "run_times": {"relaxation_and_ground_state": ["The learned potential PET-MAD, first guess at the structure, which DFT may not use (4 atoms): 12 s on 4 vCPUs (Intel Xeon).", "r²SCAN single point, 8 runs: from 3 s (4 atoms, 432 k-points, light settings) to 12 s (8 atoms, 256 k-points, spin-polarised, light settings) on 4 vCPUs (AMD EPYC), summing to 42 s.", "r²SCAN relaxation, 2 runs (4 atoms, 4 steps): 6 s (8×8×8 k-mesh) and 10 s (14×14×14 k-mesh) on 4 vCPUs (AMD EPYC).", "r²SCAN single point with band energies (4 atoms, 9×9×9 k-mesh, bands at 108 k-points): 5 s on 4 vCPUs (AMD EPYC).", "Together these used 5.0 vCPU-minutes."]}}